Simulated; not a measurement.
{"formula": "Ba4PtAg2", "space_group": "C2/m", "property": "relaxed structure and formation energy", "method": {"name": "r²SCAN", "program": "our DFT code", "known_error": "On alloys and other crystals with few anions or none in our tests, it missed measured formation enthalpies by 0.05 eV per atom and volumes by 1.5% on average. Its competing phases and elements may have used any of our builds. Put on one zero, their energies agreed within 0.13 meV per atom in nine of ten, but about one magnetic run in fifty ended in another state."}, "notes": ["A learned potential took the relaxation's first steps, and DFT finished it. No distortion of lower symmetry was looked for, except any that an order of spins or orbitals brings, so the crystal may be unstable against one.", "The values with spin–orbit coupling rest on a further run, with no atom moved. All the others leave it out. In our tests on six compounds, our DFT code and VASP differed by 0.01 eV per atom on average in the coupling's effect on the formation energy.", "The hull is built from a list of measured and predicted phases of these elements, in the same method. Most of those were relaxed by a learned potential and then loosely by DFT, which in a few left the potential's cell as it was.", "In our tests the cohesive energies of 22 transition metals missed by 0.4 eV per atom on average, and a compound carries its elements' errors in proportion.", "The states at the Fermi level are averaged over about 0.1 eV.", "A label such as Ba1 counts that element's sites, in the structure's order.", "The formation energy is relative to bcc Ba, fcc Pt and fcc Ag.", "Our list of phases has no other structure of this formula, so none was compared."], "values": {"formation_energy_eV_per_atom": -0.436, "energy_above_hull_meV_per_atom": 26, "cohesive_energy_eV_per_atom": 3.23, "band_gap_eV": 0.0, "states_at_fermi_level_per_eV_per_atom": 0.57, "unenhanced_sommerfeld_coefficient_mJ_per_K2_per_mol_of_atoms": 1.34, "density_g_per_cm3": 5.69, "volume_Å3_per_atom": 40.0, "magnetic_order": "none", "formation_energy_with_spin_orbit_eV_per_atom": -0.414, "band_gap_with_spin_orbit_eV": 0.0, "states_at_fermi_level_with_spin_orbit_per_eV_per_atom": 0.58, "dimensions_of_bonding": 3, "is_polar": false, "nearest_neighbours_Å": {"Ag–Ag": 2.87, "Ba–Pt": 3.13}, "neighbours": {"Ba1": "1 Pt at 3.13 Å and 4 Ag (2 at 3.49, 1 at 3.65 and 1 at 3.99 Å)", "Ba2": "2 Pt at 3.16 Å (98° apart) and 3 Ag (1 at 3.50 and 2 at 3.55 Å)", "Pt": "6 Ba (2 at 3.13 and 4 at 3.16 Å) [octahedron, angles 82 to 98°]", "Ag": "2 Ag at 2.87 Å (112° apart) and 7 Ba at 3.49 to 3.99 Å"}, "lowest_mixture_of_other_formulas": [{"formula": "BaAg", "space_group": "Pnma", "share_of_atoms": 0.571, "formation_energy_eV_per_atom": -0.267, "structure_is_from": "the Materials Project"}, {"formula": "Ba2Pt", "space_group": "R-3m", "share_of_atoms": 0.429, "formation_energy_eV_per_atom": -0.723, "structure_is_from": "Alexandria"}], "energy_above_that_mixture_meV_per_atom": 26}, "structure": {"cell": {"a": 16.989, "b": 4.776, "c": 7.061, "beta": 102.16}, "sites": [["Ba", "4i", 0.1518, 0, 0.8142], ["Ba", "4i", 0.4183, 0, 0.7361], ["Pt", "2a", 0, 0, 0], ["Ag", "4i", 0.2391, 0, 0.3843]], "relaxed_in": "r²SCAN", "before_relaxation": {"source": "a calculated one from the Alexandria database", "space_group": "C2/m", "cell": {"a": 17.131, "b": 4.808, "c": 7.076, "beta": 101.94}, "sites": [["Ba", "4i", 0.1533, 0, 0.8178], ["Ba", "4i", 0.4196, 0, 0.7319], ["Pt", "2a", 0, 0, 0], ["Ag", "4i", 0.2379, 0, 0.3797]]}}, "notes_on_the_results": {"notes": ["The relaxed crystal is itself among the listed phases, one from Alexandria.", "No lower state came from starting with parallel spins."]}, "run_times": {"relaxation_and_ground_state": ["The learned potential PET-MAD, first guess at the structure, which DFT may not use (7 atoms): 13 s on 4 vCPUs (AMD EPYC).", "Our DFT code, r²SCAN single point, 4 runs (7 atoms): from 11 s (135 k-points, light settings) to 34 s (36 k-points, spin-polarised) on 4 vCPUs (AMD EPYC), summing to 99 s.", "Our DFT code, r²SCAN relaxation, 2 runs (7 atoms): 15 s (336 k-points, 4 steps) and 19 s (162 k-points, 6 steps) on 16 vCPUs (AMD EPYC).", "Our DFT code, r²SCAN single point with band energies (7 atoms, 196 k-points, bands at 241 k-points): 16 s on 16 vCPUs (AMD EPYC).", "Our DFT code, r²SCAN single point with density of states (7 atoms, 72 k-points, 576-point k-mesh for the density of states): 8 s on 16 vCPUs (AMD EPYC).", "Our DFT code, r²SCAN+SOC single point with density of states (7 atoms, 72 k-points, 576-point k-mesh for the density of states): 36 s on 16 vCPUs (AMD EPYC).", "Together these used 33 vCPU-minutes."]}}